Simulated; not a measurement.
{"formula": "Rb2Au2ThSe4", "space_group": "C2/m", "property": "Bader charges", "method": {"name": "r²SCAN+rVV10, with Bader's analysis of the density", "program": "our DFT code", "known_error": "In our tests on over 100 crystals, our DFT code's and VASP's mean charges of an element differed by 0.01 e in the median, and by about 0.3 e at most, in perchlorates, where our DFT code's match a calculation with all the electrons."}, "notes": ["Sites are numbered by element in the order of the structure's list, and are given only where an element's atoms differ by 0.05 e or more.", "A Bader charge is not an oxidation state: in a salt it's usually smaller, and in an alloy it also counts how the atoms share the space.", "Our own script averages the atoms' charges, and gives any maximum of the density on a bond between two like atoms of a non-metal or metalloid to those atoms.", "The values leave out spin–orbit coupling."], "caution": "The crystal's structure or ground state is in some doubt; see the notes after the results.", "values": {"mean_charges_e": {"Rb": 0.79, "Au": -0.13, "Th": 2.21, "Se": -0.89}, "charges_of_unlike_sites_e": {"Se1": -0.76, "Se2": -1.01}, "mean_basin_volumes_Å3": {"Rb": 27.5, "Au": 23.9, "Th": 21.2, "Se": 32.5}}, "structure": {"cell": {"a": 15.439, "b": 4.275, "c": 8.15, "beta": 109.26}, "sites": [["Rb", "4i", 0.1356, 0, 0.577], ["Au", "4i", 0.3302, 0, 1.0019], ["Th", "2a", 0, 0, 0], ["Se", "4i", 0.1975, 0, 0.1969], ["Se", "4i", 0.4887, 0, 0.2449]], "relaxed_in": "r²SCAN+rVV10", "starting_structure": "a calculated one from the Alexandria database"}, "ground_state": {"method": "r²SCAN+rVV10", "program": "our DFT code", "energy_above_hull_meV_per_atom": 53, "magnetic_order": "none"}, "notes_on_the_results": {"notes": ["The remaining notes are on the crystal's structure and ground state.", "The crystal's relaxation moved far from the starting structure.", "At its size, the gap in r²SCAN+rVV10 is typically 20 to 40% too narrow, by our tests, and can be under half the real one."]}, "run_times": {"this_property": ["Our DFT code, r²SCAN+rVV10 single point with Bader charges (9 atoms, 160 k-points): 76 s on 4 vCPUs (Intel Xeon)."]}}